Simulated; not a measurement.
{"formula": "BaNb2O3(PO4)2", "space_group": "R-3m", "property": "Seebeck coefficient against doping and temperature", "of": {"carriers": "holes"}, "method": {"name": "Boltzmann equation at a constant relaxation time, on r²SCAN's bands with spin–orbit coupling", "program": "The DFT code and BoltzTraP2 26.3.1", "known_error": "In our only tests with gaps over 1 eV in r²SCAN, on three oxides and TiCoSb, whose gaps reach 2.2 eV, it fell short of all 14 measured coefficients, typically by a third. Our checks add no k-points between the lines that a note describes, so a value can occasionally be off by several times what they show, above all where many bands cross near an edge, as in a supercell."}, "notes": ["Each mass is that of one parabolic band with as many holes and the same conductivity or Seebeck coefficient.", "The values without an axis are for grains of all orientations side by side.", "While one sign of carrier conducts, the coefficient depends on how the relaxation time changes with energy, and not on its length. The second set of values has scattering in proportion to the density of states, which in doped crystals missed measurements by more, nearly always falling short, and sometimes had the wrong sign.", "Doping only moves the Fermi level in the static crystal's bands, which is crude at 10²¹ per cm³. Phonon drag and polarons are left out, and whether the crystal can be so doped or so heated isn't calculated.", "The remaining notes are on the crystal's structure and ground state.", "The gap in r²SCAN is typically 20 to 30% too narrow, by our tests."], "caution": "Some of these results are doubtful; see the notes after them.", "values": {"net_doping_per_cm3": [1e+18, 1e+19, 1e+20, 1e+21], "seebeck_coefficient_microvolt_per_K": {"300 K": [746, 548, 350, 154], "600 K": [795, 597, 398, 198], "900 K": [826, 628, 430, 231]}, "seebeck_coefficient_with_scattering_by_density_of_states_microvolt_per_K": {"300 K": [674, 477, 287, 128], "600 K": [769, 570, 373, 180], "900 K": [810, 612, 414, 217]}, "seebeck_coefficient_by_axis_microvolt_per_K": {"a": {"300 K": [747, 549, 351, 154], "600 K": [796, 597, 399, 199], "900 K": [828, 629, 431, 232]}, "c": {"300 K": [744, 546, 348, 154], "600 K": [794, 596, 397, 197], "900 K": [825, 626, 428, 229]}}, "conductivity_over_relaxation_time_1e18_per_ohm_m_s": {"300 K": [0.012, 0.12, 1.2, 12], "600 K": [0.0097, 0.097, 0.96, 9.0], "900 K": [0.0077, 0.077, 0.76, 7.2]}, "conductivity_over_relaxation_time_by_axis_1e18_per_ohm_m_s": {"a": {"300 K": [0.012, 0.12, 1.2, 12], "600 K": [0.0095, 0.095, 0.94, 8.8], "900 K": [0.0075, 0.075, 0.75, 7.1]}, "c": {"300 K": [0.013, 0.13, 1.3, 12], "600 K": [0.01, 0.1, 1.0, 9.5], "900 K": [0.008, 0.08, 0.8, 7.5]}}, "fermi_level_below_the_valence_band_top_eV": {"300 K": [-0.15, -0.09, -0.03, 0.04], "600 K": [-0.36, -0.25, -0.13, 0.0], "900 K": [-0.6, -0.42, -0.24, -0.05]}, "conductivity_mass_in_electron_masses": {"300 K": [2.3, 2.3, 2.3, 2.4], "600 K": [2.9, 2.9, 2.9, 3.1], "900 K": [3.7, 3.7, 3.7, 3.9]}, "seebeck_mass_in_electron_masses": {"300 K": [7.1, 7.1, 7.0, 6.3], "600 K": [5.2, 5.2, 5.1, 4.7], "900 K": [4.4, 4.4, 4.4, 4.2]}, "highest_power_factor_over_relaxation_time_1e10_W_per_m_K2_s": {"300 K": 29, "600 K": 36, "900 K": 39}, "doping_at_that_power_factor_per_cm3": {"300 K": 7e+20, "600 K": 1e+21, "900 K": 1e+21}, "seebeck_coefficient_at_that_power_factor_microvolt_per_K": {"300 K": 180, "600 K": 198, "900 K": 231}, "gap_of_these_bands_eV": 2.48}, "structure": {"cell": {"a": 5.296, "c": 29.096}, "sites": [["Ba", "3a", 0, 0, 0], ["Nb", "6c", 0, 0, 0.129], ["P", "6c", 0, 0, 0.3994], ["O", "6c", 0, 0, 0.3477], ["O", "9d", 0.5, 0, 0.5], ["O", "18h", 0.1585, 0.8415, 0.582]], "relaxed_in": "r²SCAN", "starting_structure": "a calculated one, made by putting other elements into a structure from the Materials Project or the Crystallography Open Database and relaxing it with the learned potential PET-OMat"}, "ground_state": {"method": "r²SCAN", "program": "dft", "energy_above_hull_meV_per_atom": 4, "magnetic_order": "none"}, "notes_on_the_results": {"notes": ["The bands have a gap of 2.48 eV, against a gap of 2.51 eV without spin–orbit coupling.", "Within 0.3 eV of their top, the valence bands have maxima at Γ (one valley), at Γ (one valley, 0.02 eV lower), at Γ (one valley, 0.14 eV lower) and at the zone-boundary point k = (0, 0, 1.5) (one valley, 0.28 eV lower). Here k is in the reciprocal axes of the conventional cell. Valleys with a barrier of under 15 meV between them count as one. Where two bands cross, the interpolation can make the crossing look like a valley.", "The sums count the calculated bands' states within 1.2 eV of the band edges, with BoltzTraP2's limit on the Fermi function's argument (fd._FD_XMAX) set to 60. For the second set, our script finds the mean squared velocity at each energy in bins of 0.005 meV, on up to eight randomly shifted k-meshes.", "BoltzTraP2 interpolated the bands from 262 k-points that symmetry leaves distinct, and misses further points near the edges by about 1 meV. The crystal's lattice planes lie up to 9.7 Å apart, so each k-point near a band edge was put on a line of 16 across the zone, at right angles to those planes. As a check, the sums were repeated with lines of half as many, and with a Fourier series that is smoother from one line to the next, each time with other random shifts. That changes the given tables of Seebeck coefficients and conductivities by 3% or less, with a coefficient's size taken as at least 86 μV/K and at most 500.", "The highest power factor is sought among the dopings of 10¹⁷ to 10²¹ per cm³ that give the coefficient the carriers' own sign, and leave the Fermi level within 0.5 eV of the gap. At 600 and 900 K it is still rising at one of those limits."]}, "run_times": {"this_property": ["r²SCAN+SOC single point with band energies, 2 runs (16 atoms, 49 k-points): 13 s (bands at 28 k-points) and 69 s (bands at 125 k-points) on 16 vCPUs (Intel Xeon).", "r²SCAN+SOC single point with band energies (16 atoms, 49 k-points, bands at 143 k-points): 25 s on 16 vCPUs (Intel Xeon).", "BoltzTraP2, band interpolation and Boltzmann transport, 3 runs (16 atoms, 12 bands): from 16 s to 23 s (both of those: 262 irreducible k-points) on 4 vCPUs (AMD EPYC), summing to 60 s.", "BoltzTraP2, band interpolation and search for valleys (16 atoms, 12 bands, 125 irreducible k-points): 2 s on 4 vCPUs (AMD EPYC).", "Together these used 33 vCPU-minutes."]}}